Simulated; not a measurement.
{"formula": "Zr2CoCuZn", "space_group": "P2_1/m", "property": "electric field gradients and quadrupole couplings", "method": {"name": "r²SCAN", "program": "dft", "known_error": "In our tests on 74 crystals, none a known magnet or with a U, 83 quadrupole couplings lay typically 10% from the measured ones, but small ones can be far off, and in four salts with nearly degenerate d orbitals Fe's Mössbauer splittings were mostly 1.6 to 3 times too large."}, "notes": ["The gradients are for atoms at rest. Vzz is the tensor's principal value of largest size. A coupling is the size of eQVzz/h, for the isotope's tabulated quadrupole moment Q (Stone, IAEA, INDC(NDS)-0833, 2021). A site's number counts its element's sites in the structure's order.", "At Zr1, Zr2, Co and Zn, a coarser mesh of k-points may change the gradient by up to a quarter, or by 0.04 × 10²¹ V/m² where it is small.", "The gradients are those of the magnetic state, whose order, uneven filling of the orbitals or slight distortion can give a site a gradient or an asymmetry that the structure's symmetry forbids. Where it makes a site's atoms differ, the largest is given. An NQR line leaves out the hyperfine field of that order, which would split it.", "The remaining notes are on the crystal's structure and ground state.", "r²SCAN puts the magnetic metals Cr, Fe and Co too low in energy beside many of their compounds, so one that has been made can seem unstable, most of all where that element is among its competing phases.", "r²SCAN can give a metal moments that are too large, or that the real one lacks, and can choose the wrong order."], "structure": {"cell": {"a": 5.951, "b": 4.097, "c": 7.05, "beta": 109.1}, "sites": [["Zr", "2e", 0.0242, 0.25, 0.2083], ["Zr", "2e", 0.6321, 0.25, 0.4033], ["Co", "2e", 0.1068, 0.25, 0.6062], ["Cu", "2e", 0.6735, 0.25, 0.814], ["Zn", "2e", 0.3492, 0.25, 0.9635]], "relaxed_in": "r²SCAN", "starting_structure": "a calculated one from the Alexandria database"}, "values": {"sites": {"Zr1": {"Vzz_1e21_V_per_m2": 2.19, "asymmetry": 0.18, "isotope": "91Zr", "quadrupole_coupling_size_MHz": 9.31, "highest_NQR_line_MHz": 2.77}, "Zr2": {"Vzz_1e21_V_per_m2": -7.87, "asymmetry": 0.66, "isotope": "91Zr", "quadrupole_coupling_size_MHz": 33.5, "highest_NQR_line_MHz": 9.37}, "Co": {"Vzz_1e21_V_per_m2": 7.76, "asymmetry": 0.4, "isotope": "59Co", "quadrupole_coupling_size_MHz": 78.8, "highest_NQR_line_MHz": 16.6}, "Cu": {"Vzz_1e21_V_per_m2": 2.08, "asymmetry": 0.64, "Vzz_axis": "at 45° to its shortest bond (to Zn)", "isotope": "63Cu", "quadrupole_coupling_size_MHz": 11.1, "highest_NQR_line_MHz": 5.91}, "Zn": {"Vzz_1e21_V_per_m2": -4.1, "asymmetry": 0.67, "isotope": "67Zn", "quadrupole_coupling_size_MHz": 12.1, "highest_NQR_line_MHz": 3.38}}}, "ground_state": {"method": "r²SCAN", "program": "dft", "energy_above_hull_meV_per_atom": 92, "magnetic_order": "antiferromagnetic"}, "notes_on_the_results": {"notes": ["By Löwdin's projections, Cu's d orbitals hold 9.68 electrons, and dxy + dx²−y² − (dxz + dyz)/2 − dz² is −0.01, with z along the axis of Vzz. These counts move charge from anions to cations, so they compare only between sites with like neighbours, and to about 0.03 electron. A positive imbalance makes Vzz more positive, but uneven p orbitals, which aren't counted, often outweigh it."]}, "run_times": {"this_property": ["r²SCAN single point with electric field gradients, 2 runs (10 atoms, spin-polarised): 5.1 min (1,170 k-points) and 10 min (2,400 k-points) on 16 vCPUs (AMD EPYC).", "r²SCAN single point (10 atoms, 504 k-points, spin-polarised): 3.5 min on 16 vCPUs (AMD EPYC).", "Together these used 5.1 vCPU-hours."]}}